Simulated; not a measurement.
{"formula": "Ca2Y2In3", "space_group": "R-3m", "property": "relaxed structure and formation energy", "method": {"name": "r²SCAN", "program": "dft", "known_error": "On alloys and other crystals with few anions or none in our tests, it missed measured formation enthalpies by 0.05 eV per atom and volumes by 1.5% on average. Its competing phases and elements may have used any of our builds. Put on one zero, their energies agreed within 0.13 meV per atom in nine of ten, but about one magnetic run in fifty ended in another state."}, "notes": ["A learned potential took the relaxation's first steps, and DFT finished it. No distortion of lower symmetry was looked for, except any that an order of spins or orbitals brings, so the crystal may be unstable against one.", "The hull is built from a list of measured and predicted phases of these elements, in the same method. Most of those were relaxed by a learned potential and then loosely by DFT, which in a few left the potential's cell as it was.", "In our tests the cohesive energies of 22 transition metals missed by 0.4 eV per atom on average, and a compound carries its elements' errors in proportion.", "The states at the Fermi level are averaged over about 0.1 eV.", "A label such as In1 counts that element's sites, in the structure's order.", "The formation energy is relative to fcc Ca, hcp Y (ferromagnetic in r²SCAN, unlike the real metal; the moments lower that metal by about 40 meV per Y atom) and tetragonal In.", "Our list of phases has no other structure of this formula, so none was compared."], "values": {"formation_energy_eV_per_atom": -0.477, "energy_above_hull_meV_per_atom": 95, "cohesive_energy_eV_per_atom": 3.28, "band_gap_eV": 0.0, "states_at_fermi_level_per_eV_per_atom": 0.69, "unenhanced_sommerfeld_coefficient_mJ_per_K2_per_mol_of_atoms": 1.63, "density_g_per_cm3": 4.7, "volume_Å3_per_atom": 30.42, "magnetic_order": "none", "dimensions_of_bonding": 3, "is_polar": false, "nearest_neighbours_Å": {"Y–In": 3.19, "Ca–In": 3.28}, "neighbours": {"Ca": "5 In (3 at 3.28, 1 at 3.29 and 1 at 3.44 Å), 3 Ca at 3.65 Å and 3 Y at 3.78 Å", "Y": "7 In (3 at 3.19, 3 at 3.26 and 1 at 3.37 Å) and 3 Ca at 3.78 Å", "In1": "6 Y at 3.26 Å, 2 Ca at 3.44 Å and 6 In at 3.74 Å", "In2": "4 Y (3 at 3.19 and 1 at 3.37 Å), 4 Ca (3 at 3.28 and 1 at 3.29 Å) and 3 In at 3.74 Å"}, "shortest_distances_of_other_pairs_Å": {"Y–Y": 3.85}, "lowest_mixture_of_other_formulas": [{"formula": "Y3In2", "space_group": "I4/mcm", "share_of_atoms": 0.476, "formation_energy_eV_per_atom": -0.592, "structure_is_by_analogy": true}, {"formula": "CaIn", "space_group": "I4/mmm", "share_of_atoms": 0.381, "formation_energy_eV_per_atom": -0.586, "structure_is_from": "the Materials Project"}, {"formula": "Ca2In", "space_group": "Pnma", "share_of_atoms": 0.143, "formation_energy_eV_per_atom": -0.468, "structure_is_from": "the Materials Project"}], "energy_above_that_mixture_meV_per_atom": 95}, "structure": {"cell": {"a": 5.254, "c": 26.722}, "sites": [["Ca", "6c", 0, 0, 0.1286], ["Y", "6c", 0, 0, 0.3777], ["In", "3a", 0, 0, 0], ["In", "6c", 0, 0, 0.2516]], "relaxed_in": "r²SCAN", "before_relaxation": {"source": "a calculated one from the Alexandria database", "space_group": "R-3m", "cell": {"a": 5.277, "c": 26.675}, "sites": [["Ca", "6c", 0, 0, 0.1287], ["Y", "6c", 0, 0, 0.3781], ["In", "3a", 0, 0, 0], ["In", "6c", 0, 0, 0.2523]]}}, "notes_on_the_results": {"notes": ["No lower state came from starting with parallel or opposed spins."]}, "run_times": {"relaxation_and_ground_state": ["The learned potential PET-MAD, first guess at the structure, which DFT may not use (7 atoms): 16 s on 4 vCPUs (AMD EPYC).", "r²SCAN single point, 9 runs: from 7 s (7 atoms, 196 k-points, light settings) to 36 s (14 atoms, 98 k-points, spin-polarised, light settings) on 4 vCPUs (Intel Xeon), summing to 3.2 min.", "r²SCAN single point, 2 runs (14 atoms, 100 k-points, spin-polarised, light settings): 19 to 25 s each on 16 vCPUs (Intel Xeon).", "r²SCAN relaxation (7 atoms, 196 k-points, 5 steps): 19 s on 4 vCPUs (Intel Xeon).", "r²SCAN single point with band energies (7 atoms, 256 k-points, bands at 150 k-points): 18 s on 16 vCPUs (Intel Xeon).", "Together these used 32 vCPU-minutes."]}}